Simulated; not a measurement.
{"formula": "SrRhCuSb2", "space_group": "P4/nmm", "property": "orbital make-up of the electronic states", "method": {"name": "r²SCAN, with Löwdin's projections of the states", "program": "our DFT code", "known_error": "In our tests on 61 crystals, our DFT code and VASP agreed within 0.05 eV on a centre and 1 point on a share nine times in ten, but another choice of orbitals often changes a share by 10 to 60% of itself, and typically moves a centre by 0.1 eV, or by 0.3 for an early metal's d and 0.7 for a metal's p."}, "notes": ["Our DFT code projects the states on free atoms' orbitals, made orthogonal by Löwdin's method, and our own script averages over energy, so counts and shares are approximate.", "A shell's centre is the mean energy of the middle 80% of its filled states, over all its element's atoms, and its marks are the means around their 10% and 90% points. Its count includes its share of the bonds, so a formally empty shell has one too.", "Energies are from the Fermi level, and states are counted down to −12 eV, or −17 for Sb 5s and Sb 5p. A shell may have gaps between its marks, so its centre is a mean and needn't be a level. Weight in a distant band can pull a mark far out, and the centre too.", "Densities of states are of both spins, and are converged to about 5%, except beside narrow peaks and in dips. Those at the Fermi level are averaged over about 0.1 eV, so beside a steep edge they take in its tail.", "The rest of the states lies in shells that aren't named, such as most elements' outer s, or in no orbital, as between the atoms. Most metals' empty p shells aren't projected on, so their neighbours' counts and shares take in part of that weight.", "The empty d shell of Sr is projected on for the shares, and not for the counts.", "The d shell of Sr is wide enough to take in part of the neighbours' states, so its weight at the Fermi level can be too high.", "These states are calculated without spin–orbit coupling, which would split Sb 5p."], "values": {"filled_shells": {"Rh 4d": {"electrons_per_atom": 8.6, "centre_eV": -2.47, "lower_mark_eV": -4.4, "upper_mark_eV": -0.9}, "Cu 3d": {"electrons_per_atom": 9.8, "centre_eV": -3.53, "lower_mark_eV": -4.4, "upper_mark_eV": -2.5}, "Sb 5s": {"electrons_per_atom": 1.7, "centre_eV": -9.91, "lower_mark_eV": -11.4, "upper_mark_eV": -4.4}, "Sb 5p": {"electrons_per_atom": 3.8, "centre_eV": -3.57, "lower_mark_eV": -5.8, "upper_mark_eV": -0.9}}, "states_at_the_fermi_level_per_eV_per_atom": 0.55, "mean_states_per_eV_per_atom_in_ranges_from_the_fermi_level": {"−1.5 to 0 eV": 0.45, "−0.3 to 0 eV": 0.68, "0 to 0.3 eV": 0.47, "0 to 1.5 eV": 0.4}, "shares_at_the_fermi_level_percent": {"Rh 4d": 44, "Sb 5p": 29, "Sr 4d": 13, "Sb 5s": 3, "Cu 3d": 3, "the rest": 8}, "states_at_the_fermi_level_per_eV_per_atom_of_its_element": {"Sr 4d": 0.37, "Rh 4d": 1.21, "Cu 3d": 0.081, "Sb 5s": 0.043, "Sb 5p": 0.4}}, "structure": {"origin_choice": 2, "cell": {"a": 4.633, "c": 10.402}, "sites": [["Sr", "2c", 0.25, 0.25, 0.2433], ["Rh", "2a", 0.75, 0.25, 0], ["Cu", "2c", 0.25, 0.25, 0.6283], ["Sb", "2b", 0.75, 0.25, 0.5], ["Sb", "2c", 0.25, 0.25, 0.8767]], "relaxed_in": "r²SCAN", "starting_structure": "a calculated one from the Open Quantum Materials Database"}, "ground_state": {"method": "r²SCAN", "program": "our DFT code", "energy_above_hull_meV_per_atom": 106, "magnetic_order": "none"}, "notes_on_the_results": {"notes": ["Within 1.5 eV of the Fermi level the density of states, per eV and atom and averaged over about 0.1 eV, is highest (0.70) at −0.10 eV. It stays above half of that from −0.62 to +1.13 eV. Within 1.5 eV of the Fermi level it is lowest (0.17) at the upper end of that range."]}, "run_times": {"this_property": ["Our DFT code, r²SCAN single point with density of states, 2 runs (10 atoms, 256 k-points, 1,372-point k-mesh for the density of states): 25 to 27 s each on 16 vCPUs (Intel Xeon).", "Of these, the runs added for the analysis of the shells (methods run: r²SCAN) used 7.2 vCPU-minutes.", "Of these, the runs added for the analysis of the Fermi level (methods run: r²SCAN) used 6.7 vCPU-minutes.", "A calculation may also rest on runs that weren't added for it."]}}